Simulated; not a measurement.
{"formula": "CsSmHgTe3", "space_group": "Cmcm", "property": "effective masses", "method": {"name": "r²SCAN+rVV10 without spin–orbit coupling or phonons, as the bare bands' conductivity masses, averaged over each edge's carriers at 300 K", "program": "Our DFT code and BoltzTraP2 26.3.1", "known_error": "We have no test with 4f electrons in the core, and in our tests against HSE06 with spin–orbit coupling, r²SCAN's mean masses were 8% off for the electrons of 12 semiconductors and 13% off for the holes of nine, which were mostly too light."}, "notes": ["A carrier's mass is the harmonic mean over directions.", "The distance to the next band is the least at one k-point, among the states within 0.1 eV of the edge.", "Spin–orbit coupling on its heavy atoms can change the masses markedly.", "Real 4f levels, which are left out, can lie within the gap, and then take the place of a band edge.", "The remaining notes are on the crystal's structure and ground state.", "Sm is calculated as trivalent, with its 4f electrons held in the core, so their moment and levels are left out. Its PAW file is pslibrary's, regenerated with an added f projector that was set by agreement with VASP.", "Sm's empty 4f level may really lie below the conduction band, and narrow the gap.", "The gap in r²SCAN+rVV10 is typically 20 to 30% too narrow, by our tests.", "With spin–orbit coupling a gap in r²SCAN+rVV10 is usually too narrow, so it needn't be nearer the real one than the gap without.", "The ground state's values with spin–orbit coupling are our DFT code's without it, plus the changes that VASP finds in r²SCAN, since our DFT code can't add it with our PAW files that hold 4f electrons in the core."], "caution": "The crystal's structure or ground state is in some doubt; see the notes after the results.", "structure": {"cell": {"a": 4.526, "b": 16.688, "c": 11.852}, "sites": [["Cs", "4c", 0, 0.2502, 0.25], ["Sm", "4a", 0, 0, 0], ["Hg", "4c", 0, 0.5438, 0.25], ["Te", "4c", 0, 0.9343, 0.25], ["Te", "8f", 0, 0.372, 0.5463]], "relaxed_in": "r²SCAN+rVV10", "starting_structure": "a calculated one from the Open Quantum Materials Database"}, "values": {"electron_mass_mₑ": 0.33, "electron_masses_by_direction_mₑ": {"along a": 0.22, "along c": 0.35, "along b": 0.55}, "electron_density_of_states_mass_mₑ": 0.31, "effective_density_of_conduction_states_at_300_K_per_cm3": 4.4e+18, "conduction_bottom_at": "Γ", "distance_to_the_next_conduction_band_eV": 0.43, "hole_mass_mₑ": 0.44, "hole_masses_by_direction_mₑ": {"along a": 0.18, "along c": 1.1, "along b": 1.9}, "hole_density_of_states_mass_mₑ": 0.66, "effective_density_of_valence_states_at_300_K_per_cm3": 1.3e+19, "valence_top_at": "Γ", "distance_to_the_next_valence_band_eV": 0.1}, "ground_state": {"method": "r²SCAN+rVV10", "program": "our DFT code", "energy_above_hull_meV_per_atom": 0, "magnetic_order_without_4f_moments": "none"}, "notes_on_the_results": {"notes": ["The remaining notes are on the crystal's structure and ground state.", "The ground state's band edges weren't searched for again with spin–orbit coupling, so its gap with that may be too wide."]}, "run_times": {"this_property": ["Our DFT code, r²SCAN+rVV10 single point with band energies, 6 runs (12 atoms, 24 k-points): from 9 s (bands at 28 k-points) to 39 s (bands at 320 k-points) on 16 vCPUs (Intel Xeon), summing to 2.2 min.", "BoltzTraP2, band interpolation and Boltzmann transport (12 atoms, 6 bands, 466 irreducible k-points): 10 s on 4 vCPUs (AMD EPYC).", "Together these used 36 vCPU-minutes."]}}